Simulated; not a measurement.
{"formula": "C7H11NO4S", "space_group": "P-1", "property": "orbital make-up of the electronic states", "method": {"name": "r²SCAN+rVV10, with Löwdin's projections of the states", "program": "our DFT code", "known_error": "In our tests on 61 crystals, our DFT code and VASP agreed within 0.05 eV on a centre and 1 point on a share nine times in ten, but another choice of orbitals often changes a share by 10 to 60% of itself, and typically moves a centre by 0.1 eV, or by 0.3 for an early metal's d and 0.7 for a metal's p."}, "notes": ["Our DFT code projects the states on free atoms' orbitals, made orthogonal by Löwdin's method, and our own script averages over energy, so counts and shares are approximate.", "A shell's centre is the mean energy of the middle 80% of its filled states, over all its element's atoms, and its marks are the means around their 10% and 90% points. Its count includes its share of the bonds, so a formally empty shell has one too.", "What a shell has below the lowest energy that is counted, as in the 2s bands of N, O and F, is left out, so its count can be short.", "Energies are from the valence-band top, and states are counted down to −12 eV. A shell may have gaps between its marks, so its centre is a mean and needn't be a level. Weight in a distant band can pull a mark far out, and the centre too.", "The shares of the highest filled and the lowest empty state are means over any states that are degenerate with them. Those within 0.3 eV can differ, since a flatter band nearby can outweigh that state.", "The rest of the states lies in shells that aren't named, such as most elements' outer s, or in no orbital, as between the atoms.", "The remaining notes are on the crystal's structure and ground state.", "In a crystal of molecules, the gap in r²SCAN+rVV10 was typically 35 to 45% narrower than by G₀W₀ in our tests."], "values": {"filled_shells": {"C 2p": {"electrons_per_atom": 2.9, "centre_eV": -4.18, "lower_mark_eV": -8.8, "upper_mark_eV": -0.5}, "H 1s": {"electrons_per_atom": 0.6, "centre_eV": -5.68, "lower_mark_eV": -9.1, "upper_mark_eV": -2.8}, "O 2p": {"electrons_per_atom": 4.9, "centre_eV": -3.08, "lower_mark_eV": -7.1, "upper_mark_eV": -0.9}, "N 2p": {"electrons_per_atom": 4.0, "centre_eV": -7.09, "lower_mark_eV": -9.1, "upper_mark_eV": -3.5}, "S 3p": {"electrons_per_atom": 1.4, "centre_eV": -6.3, "lower_mark_eV": -9.0, "upper_mark_eV": -4.0}}, "shares_within_0.3_eV_of_the_valence_band_top_percent": {"C 2p": 76, "O 2p": 17, "H 1s": 4, "N 2p": 1, "the rest": 1}, "shares_within_0.3_eV_of_the_conduction_band_bottom_percent": {"C 2p": 84, "H 1s": 4, "O 2p": 4, "S 3p": 2, "the rest": 6}, "shares_of_the_highest_filled_state_percent": {"C 2p": 77, "O 2p": 15, "H 1s": 5, "N 2p": 1, "the rest": 1}, "shares_of_the_lowest_empty_state_percent": {"C 2p": 85, "O 2p": 4, "S 3p": 2, "H 1s": 2, "the rest": 7}}, "structure": {"cell": {"a": 5.847, "b": 8.475, "c": 8.67, "alpha": 92.41, "beta": 97.47, "gamma": 96.28}, "sites": [["C", "2i", -0.0004, 0.2301, 0.3238], ["C", "2i", 0.0753, 0.7008, 0.3735], ["C", "2i", 0.1142, 0.2184, 0.6028], ["C", "2i", 0.1483, 0.1862, 0.4487], ["C", "2i", 0.1911, 0.694, 0.6474], ["C", "2i", 0.2293, 0.6584, 0.4957], ["C", "2i", 0.2725, 0.1688, 0.7372], ["H", "2i", -0.0316, 0.5886, 0.1549], ["H", "2i", 0.0323, 0.2064, 0.2053], ["H", "2i", 0.1492, 0.761, 0.1524], ["H", "2i", 0.1777, 0.0901, 0.81], ["H", "2i", 0.2493, 0.5912, 0.2143], ["H", "2i", 0.2965, 0.1262, 0.4264], ["H", "2i", 0.3372, 0.8803, -0.0069], ["H", "2i", 0.2777, 0.022, 0.0934], ["H", "2i", 0.3559, 0.2711, 0.8127], ["H", "2i", 0.3741, 0.5958, 0.4731], ["H", "2i", 0.4075, 0.1052, 0.6962], ["O", "2i", 0.2189, 0.9146, 0.0531], ["O", "2i", 0.2473, 0.5688, 0.9161], ["O", "2i", 0.5197, 0.7933, 0.873], ["O", "2i", 0.4662, 0.4627, 0.2626], ["N", "2i", 0.1125, 0.6589, 0.2148], ["S", "2i", 0.3889, 0.6428, 0.8052]], "relaxed_in": "r²SCAN+rVV10", "starting_structure": "a measured one from the Crystallography Open Database"}, "ground_state": {"method": "r²SCAN+rVV10", "program": "our DFT code", "energy_above_hull_meV_per_atom": 142, "magnetic_order": "none"}, "notes_on_the_results": {"notes": ["The remaining notes are on the crystal's structure and ground state.", "Its volume ends 6% smaller than in the measured structure from which it began. The calculation leaves out thermal and zero-point expansion."]}, "run_times": {"this_property": ["Our DFT code, r²SCAN+rVV10 single point with density of states (48 atoms, 45 k-points, 490-point k-mesh for the density of states): 82 s on 16 vCPUs (AMD EPYC)."]}}